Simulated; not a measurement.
{"subject": "A step of wet etching: the Si–O bond of Si(OSiH₃)₂(OCH₃)–OSiH₃, attacked in water by water, helped by H₃PO₄, with 3 further water molecules", "context": "The cluster is a free molecule that stands for one site of SiO₂, with no lattice to hold it. The etchant is met in hot phosphoric acid. Clusters and etchants are crossed systematically, so this needn't be a workable etch, and one step's rate isn't a film's etch rate.", "cluster_smiles": "CO[Si:1](O[SiH3])(O[SiH3])[O:2][SiH3]", "etchant_smiles": "[OH2:3].OP(O)(O)=O", "numbered_atoms": "1 is the centre, 2 leaves it, and 3 or an atom like it attacks. Protons on N, O, S and halogens are free to move, so the names are of the starting forms.", "total_charge": 0, "method": {"search": "A learned potential (OrbMol-v2), with a correction for the solvent that we fitted to DFT, searched at random for the complexes, intermediates and saddles, with protons passing directly or by way of the other molecules. It kept only paths on which the named etchant breaks the named bond, though a water may bind the centre too, and which leave the cluster's other bonds whole. So an attack by another of the molecules, on another bond or on a capping group may be faster. Most of that search ran on a quicker network that we taught to copy the potential, which then refined the lowest. All structures are closed shells, so no path by way of radicals, or of the solid's own electrons and holes, was searched.", "structures_and_vibrations": "B3LYP-D4 in PySCF, in a C-PCM continuum of water with SMD's radii (but at least 2 Å for metals), then converged the lowest candidates, followed each saddle downhill to both its ends by relaxations in short steps, and gave the vibrations, by differences of its forces. Its basis is def2-SVP on H to F, and def2-TZVP on heavier atoms without the main groups' f functions, with diffuse functions on N, chalcogens and halogens. Every structure, vibration and energy here is from DFT or beyond. ", "energies": "Final energies are single points by PySCF, in the def2-TZVPD basis with density fitting, in SMD's continuum of water at 25 °C, with SMD18's radii for Br and I and at least 2 Å for each metal. Elements past Kr have def2's scalar-relativistic core potentials, and there is no other relativity, no spin–orbit coupling and no counterpoise correction. The second continuum is C-PCM, with 1.2 times the van der Waals radii (1.32 Å for H, and at least 2.4 Å for metals) and no surface tensions. The values in a vacuum are on the same structures. There most ions with two or more negative charges don't bind their last electrons, which only the basis holds in. CCSD(T) is a composite estimate of its basis limit in a vacuum, with ωB97M-V's solvation energy added: Hartree–Fock in quadruple zeta, MP2's correlation extrapolated from triple and quadruple zeta (both by PySCF), and Psi4's DLPNO-CCSD(T) less its local MP2 in triple zeta, with its normal cut-offs, but for a tight one on pairs and looser ones on triples. The bases are jun-cc-pV(n+d)Z for H, B to F and Al to Cl, cc-pwCVnZ for the d block, and aug-cc-pwCVnZ less its highest diffuse shell for the heavier p block, with core potentials from Cu on. The d block's outer cores and the heavier p block's d shells are correlated, and other cores are frozen. On 14 small reactions of ours, the local approximation was 0.014 eV (0.6% of their mean size) from canonical CCSD(T) on average, and at most 0.04 eV (3%), and bound every complex a little too weakly.", "charges_and_bond_orders": "Charges, Wiberg's bond orders (both in intrinsic atomic orbitals) and frontier levels are ωB97M-V's in SMD. Atoms are numbered by their lines in that point's own structure, and angles are in degrees.", "free_energies": "A free energy adds to each method's energy the zero-point and thermal terms of a rigid rotor and harmonic oscillator, with Grimme's free-rotor entropy for soft modes, at 1 mol/L. Each state is the lowest arrangement that was found for it, with no symmetry number or entropy of conformers, so values are for one bond. Changes of conformer and of hydrogen bonds, the moves of protons away from an intermediate's centre or within the reactants' and products' complexes, and a metal's uptake of water are all taken to be fast.", "barriers_and_rates": "The barrier is the largest rise in free energy along the path, from the separate reactants, their complex, or any intermediate that is reached before that rise's top. B3LYP-D4, with estimated thermal terms, judges which minima off the path are so reached. But where such a minimum seemed deep enough to raise the barrier, and its way in lay within about 30 kJ/mol of that top, ωB97M-V at 25 °C settles it for all methods. Every method's barrier is along the path that is lowest by ωB97M-V, which needn't be its own lowest. Rates are Eyring's, with no tunnelling or recrossing. The continuum is that of pure water at 25 °C at every temperature, which is a rough stand-in for a hot or concentrated bath, and its own entropy is counted in the energy. Bringing molecules together costs a gas's entropy here, so a barrier from the separate reactants probably grows too fast with temperature, by roughly 15 kJ/mol in 100 K, and these rates give no reliable activation energy."}, "known_errors": "These calculations missed their check against measurements, in every method. On 31 measured rates of molecules in water, ωB97M-V's barriers are 13 kJ/mol (17%) off on average, which is over a hundredfold in rate. It orders 49 of 53 clearly different pairs of molecules' rates rightly, but its differences are about as far off as the measured ones are large. Against 19 etch rates of Si, Ge and their compounds, each taken as one site's barrier, it's 27 kJ/mol (30%) off, and orders only 16 of 21 clear pairs rightly, so it doesn't predict selectivities. Its 22 activation energies are 30 kJ/mol (51%) too low on average. No molecule tested an oxidation, fluoride's attack on Si, or any bond of Si or Ge but Si–O, and nothing tested HfO₂, ZrO₂, a low-k film or any III–V compound but AlN. For Si–O bonds, ωB97M-V's barriers are 13 kJ/mol (19%) too high on average for four methylsiloxanes with H₃O⁺ and OH⁻, but 30 (30%) too low against six etch rates of silica. Water's own path also runs in such a bath, so a barrier above water's doesn't mean that this etchant slows the step. In our own tests, three new searches in place of the one, with an earlier and less thorough way of following them up, moved 102 barriers by 4 kJ/mol (6%) on average, 13 of them by over 10, and by at most 26. Converging and vibrating the structures again in a triple-zeta basis on every atom moved 21 smaller cases' barriers by 1.2 kJ/mol (1.4%) on average, and by at most 4. The forces leave out the grid's response. Adding it, on a finer grid, moved 34 structures' free energies by 0.3 kJ/mol on average (0.4% of a typical barrier), and by at most 3.", "separate_reactants": {"about": "The zero of every level is the cluster alone at 1 mol/L, and the etchant together with its waters at 1 mol/L, each in the continuum.", "cluster": {"centre": "Si3", "centre's_charge": 1.95, "centre's_neighbours": [{"atoms": "Si3–O8", "group": "O(Si), which leaves", "length_ang": 1.622, "bond_order": 0.72, "charge": -1.02, "hydrogen_bonds_accepted": 0}, {"atoms": "Si3–O2", "group": "O(C)", "length_ang": 1.626, "bond_order": 0.74, "charge": -0.76, "hydrogen_bonds_accepted": 0, "angle_from_the_leaving_atom": 110}, {"atoms": "Si3–O4", "group": "O(Si)", "length_ang": 1.621, "bond_order": 0.73, "charge": -1.01, "hydrogen_bonds_accepted": 0, "angle_from_the_leaving_atom": 109}, {"atoms": "Si3–O6", "group": "O(Si)", "length_ang": 1.615, "bond_order": 0.74, "charge": -1.01, "hydrogen_bonds_accepted": 0, "angle_from_the_leaving_atom": 111}], "highest_filled_eV": -10.822, "lowest_empty_eV": 0.774}, "etchant_with_its_waters": {"molecules": "H₃PO₄ + 4 H₂O", "highest_filled_eV": -11.133}}, "mechanism": "associative: the centre takes a new group, and the bond breaks afterwards", "lowest_path_found": [{"point": "the reactants' complex", "molecules": "Si₄CH₁₂O₄ + H₃PO₄ + 4 H₂O", "free_energy_at_25_C_kJ_per_mol": {"ωB97M-V": 21.3, "PBE0-D3(BJ)": 15.1, "r²SCAN-D4": 15.1, "LC-ωPBE-D3(BJ)": 18.3, "ωB97M-V in C-PCM": 21.6}, "energy_without_thermal_terms_by_ωB97M-V_kJ_per_mol": -40.2, "centre": "Si3", "centre's_charge": 1.94, "centre's_neighbours": [{"atoms": "Si3–O8", "group": "O(Si), which leaves", "length_ang": 1.611, "bond_order": 0.75, "charge": -1.01, "hydrogen_bonds_accepted": 0}, {"atoms": "Si3–O2", "group": "O(C)", "length_ang": 1.638, "bond_order": 0.7, "charge": -0.72, "hydrogen_bonds_accepted": 1, "angle_from_the_leaving_atom": 111}, {"atoms": "Si3–O4", "group": "O(Si)", "length_ang": 1.632, "bond_order": 0.71, "charge": -1.0, "hydrogen_bonds_accepted": 1, "angle_from_the_leaving_atom": 108}, {"atoms": "Si3–O6", "group": "O(Si)", "length_ang": 1.604, "bond_order": 0.77, "charge": -1.0, "hydrogen_bonds_accepted": 0, "angle_from_the_leaving_atom": 112}], "imaginary_modes_counted_as_real_per_cm": ["7i"]}, {"point": "saddle 1", "what": "Between the two ends of its descents, Si3–O10 forms.", "unstable_mode_per_cm": "100i", "that_mode_mostly_changes": ["Si3–O10"], "free_energy_at_25_C_kJ_per_mol": {"ωB97M-V": 68.5, "PBE0-D3(BJ)": 75.6, "r²SCAN-D4": 71.9, "LC-ωPBE-D3(BJ)": 69.8, "ωB97M-V in C-PCM": 77.6}, "energy_without_thermal_terms_by_ωB97M-V_kJ_per_mol": -3.0, "centre": "Si3", "centre's_charge": 1.88, "centre's_neighbours": [{"atoms": "Si3–O8", "group": "O(Si), which leaves", "length_ang": 1.677, "bond_order": 0.63, "charge": -1.0, "hydrogen_bonds_accepted": 1}, {"atoms": "Si3–O2", "group": "O(C)", "length_ang": 1.651, "bond_order": 0.69, "charge": -0.71, "hydrogen_bonds_accepted": 1, "angle_from_the_leaving_atom": 101}, {"atoms": "Si3–O4", "group": "O(Si)", "length_ang": 1.646, "bond_order": 0.7, "charge": -0.98, "hydrogen_bonds_accepted": 1, "angle_from_the_leaving_atom": 99}, {"atoms": "Si3–O6", "group": "O(Si)", "length_ang": 1.619, "bond_order": 0.75, "charge": -0.99, "hydrogen_bonds_accepted": 0, "angle_from_the_leaving_atom": 100}, {"atoms": "Si3–O10", "group": "OH₂", "length_ang": 2.342, "bond_order": 0.19, "charge": -0.74, "hydrogen_bonds_accepted": 0, "angle_from_the_leaving_atom": 179}]}, {"point": "intermediate 1", "what": "an adduct", "molecules": "Si₄CH₁₄O₅ + H₃PO₄ + 3 H₂O", "free_energy_at_25_C_kJ_per_mol": {"ωB97M-V": 68.4, "PBE0-D3(BJ)": 71.6, "r²SCAN-D4": 67.3, "LC-ωPBE-D3(BJ)": 65.7, "ωB97M-V in C-PCM": 78.6}, "energy_without_thermal_terms_by_ωB97M-V_kJ_per_mol": -8.6, "centre": "Si3", "centre's_charge": 1.86, "centre's_neighbours": [{"atoms": "Si3–O8", "group": "O(Si), which leaves", "length_ang": 1.724, "bond_order": 0.57, "charge": -1.0, "hydrogen_bonds_accepted": 1}, {"atoms": "Si3–O2", "group": "O(C)", "length_ang": 1.673, "bond_order": 0.66, "charge": -0.71, "hydrogen_bonds_accepted": 1, "angle_from_the_leaving_atom": 96}, {"atoms": "Si3–O4", "group": "O(Si)", "length_ang": 1.673, "bond_order": 0.66, "charge": -0.99, "hydrogen_bonds_accepted": 1, "angle_from_the_leaving_atom": 93}, {"atoms": "Si3–O6", "group": "O(Si)", "length_ang": 1.643, "bond_order": 0.71, "charge": -1.0, "hydrogen_bonds_accepted": 0, "angle_from_the_leaving_atom": 94}, {"atoms": "Si3–O10", "group": "OH₂", "length_ang": 1.946, "bond_order": 0.38, "charge": -0.7, "hydrogen_bonds_accepted": 0, "angle_from_the_leaving_atom": 178}]}, {"point": "saddle 2", "what": "Between the two ends of its descents, H40 moves from O10 to O2.", "unstable_mode_per_cm": "405i", "that_mode_mostly_changes": ["O2–H40", "O10–H40"], "free_energy_at_25_C_kJ_per_mol": {"ωB97M-V": 91.0, "PBE0-D3(BJ)": 87.2, "r²SCAN-D4": 83.4, "LC-ωPBE-D3(BJ)": 83.4, "ωB97M-V in C-PCM": 106.3}, "energy_without_thermal_terms_by_ωB97M-V_kJ_per_mol": 25.8, "centre": "Si3", "centre's_charge": 1.87, "centre's_neighbours": [{"atoms": "Si3–O8", "group": "O(Si), which leaves", "length_ang": 1.63, "bond_order": 0.72, "charge": -1.0, "hydrogen_bonds_accepted": 0}, {"atoms": "Si3–O2", "group": "O(C)", "length_ang": 1.775, "bond_order": 0.51, "charge": -0.64, "hydrogen_bonds_accepted": 1, "angle_from_the_leaving_atom": 95}, {"atoms": "Si3–O4", "group": "O(Si)", "length_ang": 1.661, "bond_order": 0.67, "charge": -1.0, "hydrogen_bonds_accepted": 1, "angle_from_the_leaving_atom": 124}, {"atoms": "Si3–O6", "group": "O(Si)", "length_ang": 1.656, "bond_order": 0.69, "charge": -0.99, "hydrogen_bonds_accepted": 1, "angle_from_the_leaving_atom": 118}, {"atoms": "Si3–O18", "group": "OH₂", "length_ang": 1.915, "bond_order": 0.4, "charge": -0.7, "hydrogen_bonds_accepted": 0, "angle_from_the_leaving_atom": 86}], "other_changing_bonds": [{"atoms": "O2–H40", "length_ang": 1.246, "bond_order": 0.37}, {"atoms": "O10–H40", "length_ang": 1.166, "bond_order": 0.46}]}, {"point": "intermediate 2", "what": "an adduct", "molecules": "Si₄CH₁₅O₅⁺ + H₂PO₄⁻ + 3 H₂O", "free_energy_at_25_C_kJ_per_mol": {"ωB97M-V": 88.7, "PBE0-D3(BJ)": 87.9, "r²SCAN-D4": 86.3, "LC-ωPBE-D3(BJ)": 83.1, "ωB97M-V in C-PCM": 105.4}, "energy_without_thermal_terms_by_ωB97M-V_kJ_per_mol": 20.4, "centre": "Si3", "centre's_charge": 1.88, "centre's_neighbours": [{"atoms": "Si3–O8", "group": "O(Si), which leaves", "length_ang": 1.622, "bond_order": 0.73, "charge": -1.0, "hydrogen_bonds_accepted": 0}, {"atoms": "Si3–O2", "group": "OH(C)", "length_ang": 1.86, "bond_order": 0.43, "charge": -0.57, "hydrogen_bonds_accepted": 0, "angle_from_the_leaving_atom": 92}, {"atoms": "Si3–O4", "group": "O(Si)", "length_ang": 1.652, "bond_order": 0.68, "charge": -1.0, "hydrogen_bonds_accepted": 1, "angle_from_the_leaving_atom": 125}, {"atoms": "Si3–O6", "group": "O(Si)", "length_ang": 1.646, "bond_order": 0.7, "charge": -0.99, "hydrogen_bonds_accepted": 1, "angle_from_the_leaving_atom": 119}, {"atoms": "Si3–O18", "group": "OH₂", "length_ang": 1.852, "bond_order": 0.44, "charge": -0.71, "hydrogen_bonds_accepted": 0, "angle_from_the_leaving_atom": 89}], "imaginary_modes_counted_as_real_per_cm": ["21i"]}, {"point": "saddle 3", "what": "Between the two ends of its descents, H32 moves from O18 to O16.", "unstable_mode_per_cm": "270i", "that_mode_mostly_changes": ["O18–H32", "O16–H32"], "free_energy_at_25_C_kJ_per_mol": {"ωB97M-V": 93.4, "PBE0-D3(BJ)": 89.1, "r²SCAN-D4": 86.0, "LC-ωPBE-D3(BJ)": 85.8, "ωB97M-V in C-PCM": 114.2}, "energy_without_thermal_terms_by_ωB97M-V_kJ_per_mol": 23.5, "centre": "Si3", "centre's_charge": 1.88, "centre's_neighbours": [{"atoms": "Si3–O8", "group": "O(Si), which leaves", "length_ang": 1.641, "bond_order": 0.72, "charge": -1.01, "hydrogen_bonds_accepted": 0}, {"atoms": "Si3–O2", "group": "OH(C)", "length_ang": 1.946, "bond_order": 0.37, "charge": -0.56, "hydrogen_bonds_accepted": 0, "angle_from_the_leaving_atom": 88}, {"atoms": "Si3–O4", "group": "O(Si)", "length_ang": 1.659, "bond_order": 0.66, "charge": -1.0, "hydrogen_bonds_accepted": 1, "angle_from_the_leaving_atom": 122}, {"atoms": "Si3–O6", "group": "O(Si)", "length_ang": 1.627, "bond_order": 0.73, "charge": -1.0, "hydrogen_bonds_accepted": 0, "angle_from_the_leaving_atom": 120}, {"atoms": "Si3–O18", "group": "OH", "length_ang": 1.78, "bond_order": 0.52, "charge": -0.79, "hydrogen_bonds_accepted": 1, "angle_from_the_leaving_atom": 92}], "other_changing_bonds": [{"atoms": "O16–H32", "length_ang": 1.144, "bond_order": 0.48}, {"atoms": "O18–H32", "length_ang": 1.275, "bond_order": 0.35}]}, {"point": "intermediate 3", "what": "an adduct", "molecules": "Si₄CH₁₄O₅ + H₃PO₄ + 3 H₂O", "free_energy_at_25_C_kJ_per_mol": {"ωB97M-V": 66.5, "PBE0-D3(BJ)": 67.3, "r²SCAN-D4": 64.4, "LC-ωPBE-D3(BJ)": 62.3, "ωB97M-V in C-PCM": 72.1}, "energy_without_thermal_terms_by_ωB97M-V_kJ_per_mol": -10.8, "centre": "Si3", "centre's_charge": 1.86, "centre's_neighbours": [{"atoms": "Si3–O8", "group": "O(Si), which leaves", "length_ang": 1.728, "bond_order": 0.58, "charge": -1.0, "hydrogen_bonds_accepted": 1}, {"atoms": "Si3–O2", "group": "OH(C)", "length_ang": 1.917, "bond_order": 0.38, "charge": -0.56, "hydrogen_bonds_accepted": 0, "angle_from_the_leaving_atom": 175}, {"atoms": "Si3–O4", "group": "O(Si)", "length_ang": 1.673, "bond_order": 0.65, "charge": -0.99, "hydrogen_bonds_accepted": 1, "angle_from_the_leaving_atom": 94}, {"atoms": "Si3–O6", "group": "O(Si)", "length_ang": 1.64, "bond_order": 0.71, "charge": -1.0, "hydrogen_bonds_accepted": 0, "angle_from_the_leaving_atom": 95}, {"atoms": "Si3–O10", "group": "OH", "length_ang": 1.674, "bond_order": 0.69, "charge": -0.84, "hydrogen_bonds_accepted": 1, "angle_from_the_leaving_atom": 94}]}, {"point": "saddle 4", "what": "Between the two ends of its descents, Si3–O8 breaks, H37 moves from O18 to O8, H39 moves from O2 to O17 and H41 moves from O14 to O18.", "unstable_mode_per_cm": "89i", "that_mode_mostly_changes": ["Si3–O8"], "free_energy_at_25_C_kJ_per_mol": {"ωB97M-V": 104.3, "PBE0-D3(BJ)": 100.8, "r²SCAN-D4": 97.4, "LC-ωPBE-D3(BJ)": 99.0, "ωB97M-V in C-PCM": 123.5}, "energy_without_thermal_terms_by_ωB97M-V_kJ_per_mol": 29.2, "centre": "Si3", "centre's_charge": 1.88, "centre's_neighbours": [{"atoms": "Si3–O8", "group": "OH(Si), which leaves", "length_ang": 2.161, "bond_order": 0.25, "charge": -0.86, "hydrogen_bonds_accepted": 0}, {"atoms": "Si3–O2", "group": "O(C)", "length_ang": 1.704, "bond_order": 0.59, "charge": -0.69, "hydrogen_bonds_accepted": 1, "angle_from_the_leaving_atom": 178}, {"atoms": "Si3–O4", "group": "O(Si)", "length_ang": 1.647, "bond_order": 0.69, "charge": -0.99, "hydrogen_bonds_accepted": 1, "angle_from_the_leaving_atom": 84}, {"atoms": "Si3–O6", "group": "O(Si)", "length_ang": 1.631, "bond_order": 0.72, "charge": -1.0, "hydrogen_bonds_accepted": 0, "angle_from_the_leaving_atom": 81}, {"atoms": "Si3–O10", "group": "OH", "length_ang": 1.649, "bond_order": 0.74, "charge": -0.85, "hydrogen_bonds_accepted": 1, "angle_from_the_leaving_atom": 84}], "other_changing_bonds": [{"atoms": "O2–H39", "length_ang": 1.433, "bond_order": 0.22}, {"atoms": "O8–H37", "length_ang": 1.029, "bond_order": 0.64}, {"atoms": "O17–H39", "length_ang": 1.056, "bond_order": 0.6}, {"atoms": "O18–H37", "length_ang": 1.523, "bond_order": 0.19}], "other_imaginary_modes_counted_as_real_per_cm": ["4i"]}, {"point": "the products' complex", "molecules": "Si₃CH₁₀O₄ + H₃PO₄ + SiH₄O + 3 H₂O", "free_energy_at_25_C_kJ_per_mol": {"ωB97M-V": 40.6, "PBE0-D3(BJ)": 33.1, "r²SCAN-D4": 33.8, "LC-ωPBE-D3(BJ)": 38.2, "ωB97M-V in C-PCM": 44.3}, "energy_without_thermal_terms_by_ωB97M-V_kJ_per_mol": -24.9, "centre": "Si3", "centre's_charge": 1.94, "centre's_neighbours": [{"atoms": "Si3–O8", "group": "OH(Si), which leaves", "length_ang": 3.598, "bond_order": 0, "charge": -0.89, "hydrogen_bonds_accepted": 1}, {"atoms": "Si3–O2", "group": "O(C)", "length_ang": 1.647, "bond_order": 0.68, "charge": -0.73, "hydrogen_bonds_accepted": 1}, {"atoms": "Si3–O4", "group": "O(Si)", "length_ang": 1.613, "bond_order": 0.75, "charge": -1.01, "hydrogen_bonds_accepted": 0}, {"atoms": "Si3–O6", "group": "O(Si)", "length_ang": 1.615, "bond_order": 0.74, "charge": -1.01, "hydrogen_bonds_accepted": 0}, {"atoms": "Si3–O16", "group": "OH", "length_ang": 1.623, "bond_order": 0.77, "charge": -0.89, "hydrogen_bonds_accepted": 1}]}], "barrier": {"at_25_C_kJ_per_mol": {"ωB97M-V": 104.3, "PBE0-D3(BJ)": 100.8, "r²SCAN-D4": 97.4, "LC-ωPBE-D3(BJ)": 99.0, "ωB97M-V in C-PCM": 123.5}, "range_over_the_methods_kJ_per_mol": 26.1, "that_range_as_percent_of_ωB97M-V's_barrier": 25, "by_ωB97M-V_it_runs": "from the separate reactants to saddle 4", "its_parts_by_ωB97M-V_kJ_per_mol": {"energy_in_a_vacuum": 109.9, "the_continuum": -80.7, "zero_point_energy": 10.2, "thermal_enthalpy": -5.9, "minus_T_times_entropy": 70.8}, "the_same_rise_by_the_structures'_B3LYP-D4_kJ_per_mol": 92.3}, "rates": [{"celsius": 25, "barrier_by_ωB97M-V_kJ_per_mol": 104.3, "log10_of_the_rate_per_second_with_1_mol_per_L_of_etchant": {"ωB97M-V": -5.5, "PBE0-D3(BJ)": -4.9, "r²SCAN-D4": -4.3, "LC-ωPBE-D3(BJ)": -4.6, "ωB97M-V in C-PCM": -8.8}, "log10_of_the_dilute_rate_constant_from_the_separate_reactants_by_ωB97M-V_L_per_mol_s": -5.5}, {"celsius": 80, "barrier_by_ωB97M-V_kJ_per_mol": 117.2, "log10_of_the_rate_per_second_with_1_mol_per_L_of_etchant": {"ωB97M-V": -4.5, "PBE0-D3(BJ)": -3.9, "r²SCAN-D4": -3.5, "LC-ωPBE-D3(BJ)": -3.7, "ωB97M-V in C-PCM": -7.3}}, {"celsius": 160, "barrier_by_ωB97M-V_kJ_per_mol": 135.9, "log10_of_the_rate_per_second_with_1_mol_per_L_of_etchant": {"ωB97M-V": -3.4, "PBE0-D3(BJ)": -3.0, "r²SCAN-D4": -2.6, "LC-ωPBE-D3(BJ)": -2.8, "ωB97M-V in C-PCM": -5.8}}], "another_path": {"mechanism": "associative: the centre takes a new group, and the bond breaks afterwards", "points": ["the reactants' complex", "saddle 1", "intermediate 1", {"point": "saddle 5", "what": "Between the two ends of its descents, H31 moves from O10 to O17, H37 moves from O18 to O8 and H40 moves from O14 to O18.", "unstable_mode_per_cm": "447i", "that_mode_mostly_changes": ["O10–H31", "O17–H31"], "free_energy_at_25_C_kJ_per_mol": {"ωB97M-V": 109.6, "PBE0-D3(BJ)": 102.5, "r²SCAN-D4": 98.5, "LC-ωPBE-D3(BJ)": 99.6, "ωB97M-V in C-PCM": 125.5}, "energy_without_thermal_terms_by_ωB97M-V_kJ_per_mol": 39.5, "note": "By ωB97M-V, with the thermal terms, it lies under a neighbouring minimum, and so is no barrier from that side.", "centre": "Si3", "centre's_charge": 1.86, "centre's_neighbours": [{"atoms": "Si3–O8", "group": "OH(Si), which leaves", "length_ang": 1.895, "bond_order": 0.4, "charge": -0.85, "hydrogen_bonds_accepted": 0}, {"atoms": "Si3–O2", "group": "O(C)", "length_ang": 1.656, "bond_order": 0.71, "charge": -0.72, "hydrogen_bonds_accepted": 1, "angle_from_the_leaving_atom": 91}, {"atoms": "Si3–O4", "group": "O(Si)", "length_ang": 1.663, "bond_order": 0.66, "charge": -0.99, "hydrogen_bonds_accepted": 1, "angle_from_the_leaving_atom": 88}, {"atoms": "Si3–O6", "group": "O(Si)", "length_ang": 1.642, "bond_order": 0.7, "charge": -1.0, "hydrogen_bonds_accepted": 0, "angle_from_the_leaving_atom": 86}, {"atoms": "Si3–O10", "group": "OH", "length_ang": 1.777, "bond_order": 0.52, "charge": -0.76, "hydrogen_bonds_accepted": 1, "angle_from_the_leaving_atom": 178}], "other_changing_bonds": [{"atoms": "O8–H37", "length_ang": 1.08, "bond_order": 0.56}, {"atoms": "O10–H31", "length_ang": 1.212, "bond_order": 0.4}, {"atoms": "O17–H31", "length_ang": 1.193, "bond_order": 0.43}, {"atoms": "O18–H37", "length_ang": 1.388, "bond_order": 0.27}]}, {"point": "intermediate 4", "what": "an adduct", "molecules": "Si₄CH₁₄O₅ + H₂PO₄⁻ + H₃O⁺ + 2 H₂O", "free_energy_at_25_C_kJ_per_mol": {"ωB97M-V": 120.5, "PBE0-D3(BJ)": 116.3, "r²SCAN-D4": 111.8, "LC-ωPBE-D3(BJ)": 115.8, "ωB97M-V in C-PCM": 140.6}, "energy_without_thermal_terms_by_ωB97M-V_kJ_per_mol": 32.5, "centre": "Si3", "centre's_charge": 1.86, "centre's_neighbours": [{"atoms": "Si3–O8", "group": "OH(Si), which leaves", "length_ang": 1.98, "bond_order": 0.34, "charge": -0.84, "hydrogen_bonds_accepted": 0}, {"atoms": "Si3–O2", "group": "O(C)", "length_ang": 1.659, "bond_order": 0.7, "charge": -0.72, "hydrogen_bonds_accepted": 1, "angle_from_the_leaving_atom": 89}, {"atoms": "Si3–O4", "group": "O(Si)", "length_ang": 1.644, "bond_order": 0.7, "charge": -1.0, "hydrogen_bonds_accepted": 0, "angle_from_the_leaving_atom": 83}, {"atoms": "Si3–O6", "group": "O(Si)", "length_ang": 1.664, "bond_order": 0.67, "charge": -0.99, "hydrogen_bonds_accepted": 1, "angle_from_the_leaving_atom": 86}, {"atoms": "Si3–O10", "group": "OH", "length_ang": 1.737, "bond_order": 0.58, "charge": -0.83, "hydrogen_bonds_accepted": 1, "angle_from_the_leaving_atom": 177}]}, {"point": "saddle 6", "what": "Between the two ends of its descents, H34 moves from O8 to O15.", "unstable_mode_per_cm": "547i", "that_mode_mostly_changes": ["O15–H34", "O8–H34"], "free_energy_at_25_C_kJ_per_mol": {"ωB97M-V": 90.9, "PBE0-D3(BJ)": 86.4, "r²SCAN-D4": 78.3, "LC-ωPBE-D3(BJ)": 83.7, "ωB97M-V in C-PCM": 97.8}, "energy_without_thermal_terms_by_ωB97M-V_kJ_per_mol": 27.4, "note": "By ωB97M-V, with the thermal terms, it lies under a neighbouring minimum, and so is no barrier from that side.", "centre": "Si3", "centre's_charge": 1.86, "centre's_neighbours": [{"atoms": "Si3–O8", "group": "OH(Si), which leaves", "length_ang": 1.862, "bond_order": 0.43, "charge": -0.9, "hydrogen_bonds_accepted": 0}, {"atoms": "Si3–O2", "group": "O(C)", "length_ang": 1.684, "bond_order": 0.67, "charge": -0.71, "hydrogen_bonds_accepted": 1, "angle_from_the_leaving_atom": 86}, {"atoms": "Si3–O4", "group": "O(Si)", "length_ang": 1.648, "bond_order": 0.69, "charge": -1.01, "hydrogen_bonds_accepted": 0, "angle_from_the_leaving_atom": 89}, {"atoms": "Si3–O6", "group": "O(Si)", "length_ang": 1.66, "bond_order": 0.67, "charge": -1.0, "hydrogen_bonds_accepted": 0, "angle_from_the_leaving_atom": 86}, {"atoms": "Si3–O18", "group": "OH", "length_ang": 1.763, "bond_order": 0.56, "charge": -0.84, "hydrogen_bonds_accepted": 1, "angle_from_the_leaving_atom": 178}], "other_changing_bonds": [{"atoms": "O8–H34", "length_ang": 1.188, "bond_order": 0.42}, {"atoms": "O15–H34", "length_ang": 1.217, "bond_order": 0.4}]}, {"point": "intermediate 5", "what": "an adduct", "molecules": "Si₄CH₁₃O₅⁻ + H₃PO₄ + H₃O⁺ + 2 H₂O", "free_energy_at_25_C_kJ_per_mol": {"ωB97M-V": 96.0, "PBE0-D3(BJ)": 91.0, "r²SCAN-D4": 83.2, "LC-ωPBE-D3(BJ)": 93.9, "ωB97M-V in C-PCM": 103.3}, "energy_without_thermal_terms_by_ωB97M-V_kJ_per_mol": 11.0, "centre": "Si3", "centre's_charge": 1.85, "centre's_neighbours": [{"atoms": "Si3–O8", "group": "O(Si), which leaves", "length_ang": 1.821, "bond_order": 0.49, "charge": -0.97, "hydrogen_bonds_accepted": 1}, {"atoms": "Si3–O2", "group": "O(C)", "length_ang": 1.69, "bond_order": 0.65, "charge": -0.72, "hydrogen_bonds_accepted": 1, "angle_from_the_leaving_atom": 88}, {"atoms": "Si3–O4", "group": "O(Si)", "length_ang": 1.719, "bond_order": 0.58, "charge": -1.02, "hydrogen_bonds_accepted": 0, "angle_from_the_leaving_atom": 177}, {"atoms": "Si3–O6", "group": "O(Si)", "length_ang": 1.677, "bond_order": 0.65, "charge": -1.0, "hydrogen_bonds_accepted": 0, "angle_from_the_leaving_atom": 86}, {"atoms": "Si3–O16", "group": "OH", "length_ang": 1.701, "bond_order": 0.65, "charge": -0.83, "hydrogen_bonds_accepted": 1, "angle_from_the_leaving_atom": 88}]}, {"point": "saddle 7", "what": "Between the two ends of its descents, Si3–O8 breaks and H33 moves from O10 to O8.", "unstable_mode_per_cm": "593i", "that_mode_mostly_changes": ["O10–H33", "O8–H33"], "free_energy_at_25_C_kJ_per_mol": {"ωB97M-V": 85.9, "PBE0-D3(BJ)": 81.5, "r²SCAN-D4": 74.2, "LC-ωPBE-D3(BJ)": 82.4, "ωB97M-V in C-PCM": 92.5}, "energy_without_thermal_terms_by_ωB97M-V_kJ_per_mol": 9.8, "note": "By ωB97M-V, with the thermal terms, it lies under a neighbouring minimum, and so is no barrier from that side.", "centre": "Si3", "centre's_charge": 1.86, "centre's_neighbours": [{"atoms": "Si3–O8", "group": "OH(Si), which leaves", "length_ang": 1.894, "bond_order": 0.41, "charge": -0.91, "hydrogen_bonds_accepted": 0}, {"atoms": "Si3–O2", "group": "O(C)", "length_ang": 1.683, "bond_order": 0.64, "charge": -0.72, "hydrogen_bonds_accepted": 1, "angle_from_the_leaving_atom": 89}, {"atoms": "Si3–O4", "group": "O(Si)", "length_ang": 1.713, "bond_order": 0.6, "charge": -1.02, "hydrogen_bonds_accepted": 0, "angle_from_the_leaving_atom": 177}, {"atoms": "Si3–O6", "group": "O(Si)", "length_ang": 1.658, "bond_order": 0.68, "charge": -1.0, "hydrogen_bonds_accepted": 0, "angle_from_the_leaving_atom": 86}, {"atoms": "Si3–O16", "group": "OH", "length_ang": 1.686, "bond_order": 0.67, "charge": -0.82, "hydrogen_bonds_accepted": 1, "angle_from_the_leaving_atom": 86}], "other_changing_bonds": [{"atoms": "O8–H33", "length_ang": 1.204, "bond_order": 0.42}, {"atoms": "O10–H33", "length_ang": 1.214, "bond_order": 0.41}]}, "the products' complex"], "barrier_at_25_C_kJ_per_mol": {"ωB97M-V": 120.5, "PBE0-D3(BJ)": 116.3, "r²SCAN-D4": 111.8, "LC-ωPBE-D3(BJ)": 115.8, "ωB97M-V in C-PCM": 140.6}}, "net_reaction": {"about": "That bond's reaction with the neutral reagent, between separate molecules in the continuum with no explicit water, each at 1 mol/L but for water, which is pure. Against eight measured equilibria, ωB97M-V's net reactions are 28 kJ/mol (109%) too favourable for the four in which HF replaces a borate's OH, and 6 (47%) off on average for the rest.", "smiles": "CO[Si](O[SiH3])(O[SiH3])O[SiH3] + O >> CO[Si](O)(O[SiH3])O[SiH3] + O[SiH3]", "free_energy_at_25_C_kJ_per_mol": {"ωB97M-V": 5.5, "PBE0-D3(BJ)": 6.6, "r²SCAN-D4": 4.6, "LC-ωPBE-D3(BJ)": 8.7, "CCSD(T)": 7.6, "ωB97M-V in C-PCM": 5.8}, "energy_without_thermal_terms_by_ωB97M-V_kJ_per_mol": 20.3}, "other_saddles_or_held_points": {"about": "These are the structures' own B3LYP-D4 energies, with no thermal terms, above the reactants' complex. None is on the paths above.", "list": [{"between": ["intermediate 2", "a side reaction's product"], "is_a_saddle": true, "energy_kJ_per_mol": 70.2, "changing_bonds_ang": ["O–Si 1.94", "O–H 1.03", "O–H 1.15", "O–H 1.52", "O–H 1.27"]}, {"between": ["the products' complex", "intermediate 4"], "is_a_saddle": true, "energy_kJ_per_mol": 72.2, "changing_bonds_ang": ["Si–O 2.18"]}, {"between": ["the reactants' complex", "the products' complex"], "is_a_saddle": true, "energy_kJ_per_mol": 79.5, "changing_bonds_ang": ["Si–O 1.91", "O–H 1.07", "O–H 1.20", "O–H 1.23", "O–H 1.41"]}]}, "starts_in_the_search": 8666, "series": ["Si(OSiH₃)₂R–OSiH₃, in which what changes is the group R on the centre", "Si(OSiH₃)₂(OCH₃)–OSiH₃ with each etchant"], "structures_ang": {"the separate cluster": ["C -2.039 -2.086 0.802", "O -0.681 -1.730 1.078", "Si 0.052 -0.384 0.533", "O -0.787 0.929 0.980", "Si -1.708 2.225 0.551", "O 1.518 -0.348 1.210", "Si 3.153 -0.297 0.998", "O 0.167 -0.427 -1.084", "Si 0.552 0.275 -2.524", "H -2.269 -3.006 1.355", "H -2.183 -2.268 -0.276", "H -2.727 -1.289 1.127", "H -3.085 2.027 1.058", "H -1.120 3.444 1.151", "H -1.728 2.349 -0.927", "H 3.459 -0.182 -0.449", "H 3.746 -1.539 1.543", "H 3.686 0.878 1.723", "H 1.116 1.626 -2.289", "H 1.551 -0.574 -3.213", "H -0.674 0.378 -3.347"], "the reactants' complex": ["C 0.499 1.638 -1.481", "O 0.832 0.860 -0.318", "Si 0.890 1.427 1.217", "O -0.555 2.088 1.590", "Si -1.156 3.543 2.142", "O 1.200 0.152 2.141", "Si 0.796 -0.992 3.260", "O 2.012 2.572 1.370", "Si 3.515 3.101 1.802", "O 0.463 -4.862 -2.873", "O -0.378 -3.874 -0.662", "P -0.578 -2.328 -0.674", "O -1.289 -2.055 0.686", "O 0.892 -1.752 -0.602", "O -1.322 -1.797 -1.860", "O -0.532 -2.776 -4.293", "O -2.553 0.134 0.938", "O -2.931 0.396 -1.735", "H 0.411 0.948 -2.328", "H -0.460 2.156 -1.330", "H 1.291 2.374 -1.682", "H -0.557 3.853 3.460", "H -0.828 4.610 1.170", "H -2.619 3.375 2.260", "H 1.578 -0.725 4.489", "H 1.145 -2.324 2.725", "H -0.651 -0.909 3.561", "H 4.139 2.121 2.721", "H 3.364 4.410 2.476", "H 4.340 3.249 0.582", "H 0.157 -4.160 -3.508", "H 1.430 -4.871 -2.938", "H -0.007 -4.287 -1.529", "H -1.789 -1.152 0.793", "H 0.927 -0.753 -0.537", "H -0.886 -2.359 -3.470", "H -1.312 -2.997 -4.824", "H -2.764 0.353 -0.007", "H -1.935 0.833 1.227", "H -2.452 1.158 -2.094", "H -2.326 -0.374 -1.866"], "saddle 1": ["C 0.956 -0.545 2.581", "O 0.669 0.042 1.297", "Si -0.734 -0.256 0.479", "O -0.537 -0.254 -1.155", "Si -1.220 -1.233 -2.327", "O -2.134 0.265 1.104", "Si -2.994 1.639 1.437", "O -0.905 -1.904 0.733", "Si -2.027 -2.858 1.488", "O -0.484 2.042 0.096", "O 2.918 0.466 0.037", "P 2.961 0.186 -1.519", "O 1.709 0.927 -2.150", "O 2.748 -1.350 -1.730", "O 4.207 0.687 -2.127", "O 1.587 -2.914 -0.056", "O 1.971 3.117 0.792", "O -0.986 2.775 -2.517", "H 1.199 -1.611 2.471", "H 1.817 -0.009 2.999", "H 0.096 -0.429 3.257", "H -0.511 -2.529 -2.383", "H -2.650 -1.441 -2.008", "H -1.066 -0.508 -3.605", "H -4.246 1.167 2.077", "H -2.271 2.512 2.387", "H -3.338 2.371 0.198", "H -1.520 -4.247 1.420", "H -2.188 -2.451 2.904", "H -3.333 -2.767 0.794", "H 0.388 2.433 0.340", "H -0.652 2.306 -0.838", "H 2.047 0.273 0.509", "H 0.833 0.613 -1.811", "H 2.249 -1.909 -1.032", "H 2.117 -2.962 0.756", "H 0.689 -2.648 0.244", "H 2.226 3.873 0.241", "H 2.558 2.392 0.508", "H -1.829 2.401 -2.818", "H -0.319 2.340 -3.072"], "intermediate 1": ["C 0.982 -0.622 2.532", "O 0.712 0.089 1.315", "Si -0.686 -0.071 0.411", "O -0.498 -0.249 -1.242", "Si -1.204 -1.326 -2.300", "O -2.152 0.304 1.049", "Si -3.032 1.638 1.463", "O -0.868 -1.765 0.674", "Si -2.008 -2.653 1.463", "O -0.431 1.826 0.064", "O 2.952 0.538 0.053", "P 3.035 0.194 -1.489", "O 1.771 0.854 -2.178", "O 2.901 -1.358 -1.640", "O 4.276 0.719 -2.089", "O 1.504 -2.893 -0.139", "O 1.788 3.089 0.777", "O -0.958 2.769 -2.359", "H 1.194 -1.681 2.334", "H 1.860 -0.153 2.996", "H 0.129 -0.542 3.221", "H -0.500 -2.626 -2.287", "H -2.628 -1.513 -1.942", "H -1.090 -0.712 -3.641", "H -4.272 1.138 2.100", "H -2.294 2.484 2.429", "H -3.387 2.434 0.265", "H -1.544 -4.062 1.441", "H -2.159 -2.220 2.874", "H -3.325 -2.571 0.787", "H 0.409 2.289 0.358", "H -0.647 2.157 -0.856", "H 2.085 0.333 0.531", "H 0.890 0.504 -1.875", "H 2.301 -1.901 -1.009", "H 2.013 -3.093 0.662", "H 0.638 -2.543 0.184", "H 1.928 3.878 0.231", "H 2.476 2.458 0.493", "H -1.831 2.492 -2.679", "H -0.330 2.366 -2.980"], "saddle 2": ["C 2.584 -0.156 -1.396", "O 1.208 0.236 -1.415", "Si 0.003 -0.486 -0.330", "O -1.062 0.716 -0.752", "Si -2.550 0.712 -1.494", "O 0.944 -0.241 1.011", "Si 1.501 -1.120 2.305", "O 0.032 -1.956 -1.033", "Si 0.225 -2.861 -2.389", "O 1.032 2.519 -2.170", "O 1.548 2.384 1.757", "P 0.503 3.505 1.266", "O 0.892 3.980 -0.115", "O -0.896 2.706 1.153", "O 0.377 4.517 2.347", "O -2.033 0.571 2.651", "O -1.379 -3.686 1.544", "O -1.407 -1.171 0.771", "H 3.041 0.136 -2.351", "H 2.667 -1.246 -1.280", "H 3.114 0.333 -0.566", "H -2.583 1.869 -2.416", "H -2.716 -0.552 -2.247", "H -3.616 0.850 -0.477", "H 2.857 -0.621 2.618", "H 0.609 -0.928 3.469", "H 1.548 -2.555 1.938", "H 1.254 -3.892 -2.123", "H -1.065 -3.515 -2.714", "H 0.650 -2.011 -3.527", "H 0.224 2.648 -2.694", "H -1.707 -0.575 1.523", "H 1.449 1.509 1.321", "H 0.952 3.123 -1.329", "H -0.949 2.107 0.371", "H -1.654 1.404 2.298", "H -2.983 0.745 2.740", "H -1.830 -4.255 0.900", "H -0.469 -4.024 1.577", "H 1.075 1.411 -1.808", "H -1.392 -2.131 1.067"], "intermediate 2": ["C 2.600 -0.193 -1.463", "O 1.212 0.188 -1.468", "Si -0.034 -0.533 -0.291", "O -1.042 0.697 -0.739", "Si -2.433 0.796 -1.646", "O 0.973 -0.242 0.979", "Si 1.584 -1.070 2.284", "O 0.043 -1.976 -1.026", "Si 0.108 -2.908 -2.377", "O 1.089 2.607 -2.131", "O 1.466 2.417 1.834", "P 0.379 3.522 1.383", "O 0.746 4.064 0.027", "O -0.991 2.668 1.242", "O 0.211 4.469 2.518", "O -2.059 0.484 2.669", "O -1.341 -3.679 1.566", "O -1.380 -1.194 0.796", "H 3.031 0.060 -2.439", "H 2.665 -1.276 -1.301", "H 3.134 0.333 -0.659", "H -2.314 1.983 -2.520", "H -2.564 -0.437 -2.456", "H -3.594 0.944 -0.740", "H 2.947 -0.553 2.528", "H 0.729 -0.837 3.469", "H 1.624 -2.516 1.966", "H 1.116 -3.969 -2.158", "H -1.223 -3.518 -2.605", "H 0.486 -2.085 -3.550", "H 0.332 2.778 -2.712", "H -1.701 -0.593 1.547", "H 1.429 1.583 1.320", "H 0.935 3.166 -1.311", "H -1.006 2.086 0.450", "H -1.710 1.342 2.343", "H -3.015 0.616 2.761", "H -1.751 -4.262 0.906", "H -0.426 -3.994 1.642", "H 1.110 1.194 -1.730", "H -1.364 -2.161 1.091"], "saddle 3": ["C 2.615 -0.496 -1.323", "O 1.192 -0.373 -1.473", "Si -0.119 -1.190 -0.289", "O -1.084 0.087 -0.724", "Si -2.639 0.203 -1.302", "O 0.931 -0.956 0.932", "Si 1.409 -1.179 2.482", "O -0.015 -2.546 -1.207", "Si 0.366 -2.970 -2.755", "O 0.754 1.791 -2.765", "O 2.017 2.387 0.814", "P 0.725 3.315 0.531", "O 0.823 3.685 -0.920", "O -0.528 2.320 0.758", "O 0.593 4.381 1.564", "O -2.549 -0.831 2.555", "O -1.384 1.364 3.168", "O -1.422 -1.895 0.697", "H 3.086 -0.301 -2.295", "H 2.846 -1.518 -1.004", "H 2.983 0.217 -0.572", "H -2.693 1.418 -2.145", "H -2.957 -0.999 -2.105", "H -3.591 0.331 -0.175", "H 2.637 -2.007 2.489", "H 1.703 0.148 3.075", "H 0.354 -1.853 3.275", "H 1.833 -2.989 -2.958", "H -0.174 -4.331 -2.972", "H -0.258 -2.031 -3.717", "H -0.121 1.815 -3.181", "H -2.010 -1.327 1.676", "H 2.107 2.119 1.744", "H 0.751 2.532 -2.092", "H -0.606 1.566 0.126", "H -2.069 0.042 2.810", "H -3.445 -0.588 2.265", "H -0.639 1.266 3.780", "H -1.005 1.751 2.342", "H 0.950 0.492 -1.963", "H -1.365 -2.849 0.855"], "intermediate 3": ["C -0.049 2.488 1.489", "O -0.148 1.492 0.458", "Si -0.558 -0.357 0.757", "O -0.176 -0.511 -0.865", "Si -0.735 -1.590 -2.007", "O -2.089 0.043 1.185", "Si -3.455 0.903 0.878", "O -0.778 -2.055 0.990", "Si -2.030 -2.933 1.605", "O 0.704 -0.260 1.854", "O 3.045 0.542 0.954", "P 3.416 0.022 -0.486", "O 2.240 0.462 -1.459", "O 3.437 -1.542 -0.457", "O 4.696 0.587 -0.952", "O 1.562 2.803 -2.849", "O -0.901 2.529 -1.746", "O 1.724 -3.129 0.626", "H -0.829 2.330 2.247", "H 0.941 2.424 1.956", "H -0.181 3.473 1.026", "H -2.188 -1.799 -1.820", "H -0.469 -0.966 -3.322", "H -0.015 -2.878 -1.910", "H -4.110 0.374 -0.342", "H -4.357 0.746 2.042", "H -3.136 2.337 0.680", "H -1.613 -4.356 1.577", "H -2.326 -2.541 3.006", "H -3.257 -2.772 0.789", "H -0.040 2.722 -2.203", "H 0.847 -1.070 2.366", "H 2.160 0.253 1.334", "H 1.324 0.130 -1.242", "H 1.962 2.049 -2.366", "H 2.035 3.586 -2.529", "H 0.791 -2.827 0.744", "H -1.329 3.389 -1.615", "H -0.477 1.897 -0.424", "H 1.670 -3.905 0.048", "H 2.690 -2.087 -0.019"], "saddle 4": ["C -0.278 2.638 1.424", "O -0.445 1.648 0.402", "Si -0.531 -0.029 0.691", "O -0.219 -0.454 -0.869", "Si -0.960 -1.436 -1.992", "O -2.068 -0.167 1.220", "Si -3.514 0.626 1.102", "O -0.578 -2.164 1.019", "Si -1.827 -2.999 1.753", "O 0.710 -0.073 1.775", "O 3.025 0.958 0.763", "P 3.518 -0.017 -0.415", "O 2.397 0.171 -1.578", "O 3.478 -1.442 0.063", "O 4.785 0.540 -0.964", "O 1.813 2.557 -2.739", "O -0.544 2.584 -1.902", "O 1.600 -3.282 0.308", "H -0.891 2.399 2.306", "H 0.779 2.701 1.724", "H -0.601 3.605 1.017", "H -2.384 -1.609 -1.628", "H -0.838 -0.756 -3.299", "H -0.276 -2.746 -2.041", "H -3.774 0.985 -0.312", "H -4.558 -0.298 1.594", "H -3.492 1.853 1.931", "H -1.386 -4.410 1.858", "H -2.082 -2.453 3.104", "H -3.051 -2.921 0.927", "H 0.448 2.630 -2.264", "H 0.882 -0.916 2.220", "H 2.229 0.619 1.243", "H 1.485 -0.105 -1.324", "H 2.155 1.719 -2.338", "H 2.349 3.269 -2.356", "H 0.283 -2.653 0.741", "H -0.899 3.489 -1.855", "H -0.516 2.186 -0.925", "H 1.487 -3.683 -0.567", "H 2.289 -2.564 0.186"], "the products' complex": ["C 1.964 1.804 -1.544", "O 1.113 1.220 -0.540", "Si 1.649 0.427 0.801", "O 2.657 1.392 1.609", "Si 4.128 1.709 2.285", "O 2.372 -0.953 0.374", "Si 3.538 -1.895 -0.310", "O -1.000 -2.006 0.896", "Si -0.422 -2.996 -0.309", "O -3.507 -1.183 0.639", "O -3.515 1.080 -2.354", "P -2.399 1.647 -1.420", "O -2.986 1.472 0.042", "O -1.217 0.614 -1.569", "O -2.033 3.045 -1.740", "O 0.343 0.117 1.715", "O -1.452 2.174 1.971", "O -4.077 -1.418 -2.033", "H 1.323 2.359 -2.241", "H 2.506 1.017 -2.091", "H 2.683 2.493 -1.078", "H 3.930 2.033 3.716", "H 4.732 2.864 1.582", "H 5.000 0.519 2.148", "H 3.021 -2.456 -1.579", "H 4.743 -1.076 -0.574", "H 3.865 -2.991 0.630", "H 0.748 -3.714 0.244", "H -1.477 -3.960 -0.708", "H -0.004 -2.211 -1.494", "H -4.142 -1.352 1.351", "H -1.901 2.157 2.831", "H -1.956 -1.718 0.840", "H -3.433 -0.204 0.555", "H -0.345 0.867 -1.141", "H -3.733 0.084 -2.256", "H -0.195 -0.689 1.464", "H -0.799 1.435 1.994", "H -2.386 1.792 0.813", "H -3.418 -1.989 -2.458", "H -3.918 -1.510 -1.063"], "saddle 5": ["C 0.830 -1.212 2.672", "O 0.638 -0.150 1.730", "Si -0.593 0.093 0.649", "O -0.277 0.034 -0.982", "Si -1.146 -0.442 -2.318", "O -2.145 0.250 1.162", "Si -3.271 1.437 1.392", "O -0.950 -1.767 0.590", "Si -2.369 -2.535 1.086", "O -0.236 1.833 0.639", "O 3.045 0.694 0.856", "P 3.413 -0.183 -0.437", "O 2.393 0.353 -1.579", "O 3.106 -1.633 -0.164", "O 4.784 0.200 -0.875", "O 2.196 2.998 -2.284", "O -0.139 3.352 -1.223", "O 0.934 -3.061 -0.340", "H 1.140 -2.136 2.167", "H 1.622 -0.893 3.363", "H -0.090 -1.396 3.244", "H -2.582 -0.168 -2.084", "H -0.640 0.347 -3.461", "H -0.943 -1.887 -2.569", "H -3.465 2.205 0.141", "H -4.531 0.760 1.770", "H -2.844 2.350 2.478", "H -2.091 -3.976 0.893", "H -2.632 -2.253 2.511", "H -3.499 -2.120 0.233", "H -0.199 2.584 -0.312", "H 0.004 2.266 1.472", "H 2.171 0.446 1.257", "H 1.439 0.203 -1.373", "H 2.378 2.047 -2.093", "H 2.232 3.080 -3.250", "H -0.143 -2.359 0.181", "H -0.838 3.146 -1.865", "H 0.754 3.228 -1.699", "H 1.765 -2.488 -0.300", "H 0.780 -3.246 -1.280"], "intermediate 4": ["C 1.236 -0.663 2.282", "O 0.572 0.164 1.318", "Si -0.798 -0.125 0.429", "O -2.181 -0.594 1.183", "Si -3.694 -0.011 1.498", "O -0.643 -0.278 -1.220", "Si -1.384 -1.226 -2.367", "O -0.387 -2.060 0.499", "Si -1.309 -3.249 1.255", "O -1.187 1.562 0.285", "O 2.451 1.692 0.180", "P 2.877 1.037 -1.232", "O 1.525 1.144 -2.132", "O 3.197 -0.416 -1.031", "O 3.881 1.943 -1.851", "O 1.505 4.290 0.140", "O -0.142 3.111 -1.407", "O 1.786 -2.611 -0.639", "H 1.831 -1.442 1.788", "H 1.902 -0.013 2.864", "H 0.510 -1.130 2.961", "H -3.618 1.172 2.387", "H -4.372 0.358 0.233", "H -4.439 -1.098 2.171", "H -1.466 -0.423 -3.606", "H -0.585 -2.448 -2.614", "H -2.737 -1.595 -1.894", "H -0.531 -4.498 1.081", "H -1.463 -2.948 2.692", "H -2.621 -3.380 0.591", "H 0.498 2.507 -1.877", "H -1.161 2.055 1.119", "H 1.745 1.175 0.659", "H 0.816 0.508 -1.867", "H 2.106 4.921 -0.286", "H 2.023 3.458 0.246", "H 0.511 -2.323 0.033", "H 0.468 3.706 -0.824", "H -0.623 2.471 -0.729", "H 1.614 -2.983 -1.518", "H 2.290 -1.760 -0.801"], "saddle 6": ["C -1.482 1.791 0.726", "O -1.227 0.396 0.524", "Si 0.151 -0.469 0.956", "O 1.336 -0.703 -0.165", "Si 2.237 -1.759 -1.029", "O 0.142 -1.252 2.420", "Si 0.957 -1.259 3.849", "O -0.735 -1.965 0.287", "Si -1.317 -3.245 1.182", "O 1.912 2.444 -0.258", "O -2.786 -1.315 -3.748", "P -1.778 -0.743 -2.653", "O -1.026 0.375 -3.292", "O -2.737 -0.263 -1.485", "O -0.929 -1.898 -2.107", "O 0.789 4.765 0.132", "O 1.229 1.658 -2.597", "O 1.048 0.927 1.553", "H -2.504 1.991 0.377", "H -1.418 2.055 1.791", "H -0.779 2.409 0.152", "H 1.706 -3.140 -0.942", "H 2.275 -1.326 -2.445", "H 3.622 -1.752 -0.492", "H 0.748 0.014 4.582", "H 0.424 -2.382 4.654", "H 2.409 -1.457 3.620", "H -0.225 -4.020 1.811", "H -2.013 -4.111 0.198", "H -2.288 -2.794 2.203", "H 1.604 2.083 -1.171", "H 1.482 3.353 -0.131", "H -3.288 -2.099 -3.466", "H -0.842 -1.978 -0.895", "H -2.218 -0.048 -0.644", "H 1.140 5.472 -0.432", "H -0.156 4.715 -0.087", "H 1.936 1.113 -2.975", "H 0.389 1.158 -2.780", "H 1.558 1.817 0.504", "H 0.656 1.443 2.272"], "intermediate 5": ["C 0.674 1.902 -1.878", "O 0.112 0.629 -1.554", "Si 0.853 -0.559 -0.608", "O 2.106 0.474 -0.042", "Si 2.932 1.263 1.102", "O 1.958 -1.586 -1.341", "Si 3.596 -1.554 -1.479", "O -0.430 -1.723 -1.167", "Si -0.148 -3.016 -2.160", "O -2.787 -1.327 -0.453", "O -1.509 2.945 3.649", "P -1.570 1.822 2.539", "O -1.745 2.614 1.196", "O -0.146 1.177 2.562", "O -2.678 0.879 2.839", "O 0.285 -0.767 0.981", "O -2.386 1.222 -0.897", "O -2.456 -1.674 2.050", "H 0.004 2.383 -2.605", "H 1.670 1.791 -2.330", "H 0.755 2.542 -0.988", "H 2.400 2.635 1.314", "H 4.352 1.388 0.678", "H 2.906 0.549 2.407", "H 3.973 -2.763 -2.254", "H 4.069 -0.355 -2.211", "H 4.264 -1.615 -0.155", "H 0.678 -4.074 -1.533", "H -1.494 -3.598 -2.418", "H 0.429 -2.631 -3.470", "H -2.751 -1.493 0.562", "H -2.846 1.704 -1.601", "H -1.803 -1.531 -0.788", "H -2.862 -0.335 -0.586", "H 0.023 0.388 1.923", "H -0.823 3.626 3.532", "H -0.453 -1.387 1.102", "H -1.479 0.983 -1.250", "H -2.028 2.079 0.380", "H -2.563 -0.763 2.434", "H -3.081 -2.246 2.520"], "saddle 7": ["C 0.090 0.618 -2.783", "O 0.405 0.742 -1.394", "Si 0.952 -0.499 -0.398", "O 2.113 0.501 0.367", "Si 2.519 2.074 0.201", "O 2.050 -1.578 -1.011", "Si 3.696 -1.675 -0.981", "O -0.370 -1.636 -1.139", "Si -0.094 -3.065 -1.948", "O -2.598 -0.792 -0.729", "O -1.223 2.477 4.462", "P -1.341 1.627 3.134", "O -1.492 2.703 2.003", "O 0.056 0.937 2.985", "O -2.487 0.690 3.245", "O 0.189 -0.751 1.085", "O -3.098 -1.487 1.752", "O -1.855 1.840 -0.412", "H 0.105 1.626 -3.220", "H -0.908 0.178 -2.927", "H 0.834 -0.005 -3.300", "H 1.386 2.985 0.505", "H 3.016 2.388 -1.165", "H 3.614 2.359 1.164", "H 4.061 -2.860 -1.794", "H 4.318 -0.469 -1.577", "H 4.199 -1.861 0.401", "H 0.580 -4.060 -1.084", "H -1.443 -3.575 -2.301", "H 0.676 -2.856 -3.193", "H -2.812 -1.090 0.212", "H -2.572 -2.238 2.069", "H -1.494 -1.234 -0.977", "H -2.502 0.192 -0.671", "H 0.137 0.259 2.219", "H -0.486 3.113 4.498", "H -0.580 -1.340 1.093", "H -2.835 -0.719 2.320", "H -1.643 2.361 1.056", "H -0.962 1.594 -0.770", "H -2.202 2.530 -1.000"]}, "run_times": ["search by a learned potential (OrbMol-v2) plus a model of solvation (41 atoms): 1,008 s on 32 vCPUs (Intel Xeon).", "convergence of saddles, with the descents to their ends, by B3LYP-D4 in C-PCM water, in PySCF, 10 runs (41 atoms): 1,234 to 3,234 s each on 16 vCPUs (AMD EPYC, Intel Xeon).", "relaxation of the lowest candidates by B3LYP-D4 in C-PCM water, in PySCF, 8 runs (41 atoms): 101 to 2,399 s each on 16 vCPUs (AMD EPYC, Intel Xeon).", "vibrations by B3LYP-D4 in C-PCM water, in PySCF, 30 runs (41 atoms): 1,145 to 2,334 s each on 32 vCPUs (AMD EPYC, Intel Xeon).", "def2-TZVPD single points in PySCF, in four functionals in SMD water, and in ωB97M-V also in C-PCM and a vacuum, 17 runs (41 atoms): 861 to 1,533 s each on 16 vCPUs (AMD EPYC, Intel Xeon).", "search by a learned potential (OrbMol-v2) plus a model of solvation, 3 runs (18 to 21 atoms): 177 to 636 s each on 16 vCPUs (AMD EPYC, Intel Xeon).", "relaxation of the lowest candidates by B3LYP-D4 in C-PCM water, in PySCF, 3 runs (18 to 21 atoms): 182 to 227 s each on 8 vCPUs (AMD EPYC).", "vibrations by B3LYP-D4 in C-PCM water, in PySCF, 3 runs (18 to 21 atoms): 271 to 472 s each on 16 vCPUs (AMD EPYC, Intel Xeon).", "search by a learned potential (OrbMol-v2) plus a model of solvation, 2 runs (3 to 6 atoms): 10 to 18 s each on 4 vCPUs (AMD EPYC).", "relaxation of the lowest candidates by B3LYP-D4 in C-PCM water, in PySCF, 2 runs (3 to 6 atoms): 17 s each on 4 vCPUs (AMD EPYC).", "vibrations by B3LYP-D4 in C-PCM water, in PySCF, 2 runs (3 to 6 atoms): 7 to 21 s each on 4 vCPUs (AMD EPYC).", "def2-TZVPD single points in PySCF, in four functionals in SMD water, and in ωB97M-V also in C-PCM and a vacuum, 5 runs (3 to 21 atoms): 18 to 464 s each on 4 vCPUs (AMD EPYC, Intel Xeon)."]}